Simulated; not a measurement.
{"formula": "Ba2Ca2Cu3HgO8", "space_group": "P4/mmm", "property": "magnetic ordering temperature, exchange couplings and magnons", "method": {"name": "r²SCAN linear response, with a classical Monte Carlo", "program": "The DFT code and UppASD 6.0.2"}, "notes": ["The spins are turned slightly, with all the electrons free to relax, and the energy is mapped on E = −Σ J e·e over pairs of unit vectors, so a positive J favours parallel spins.", "The response leaves out the U with which the crystal was relaxed.", "The Curie–Weiss temperature is much rougher than an ordering temperature, and can have the wrong sign where couplings compete.", "A coupling's neighbours are the number of such pairs that an atom of its first site has, on average.", "With the same couplings, quantum spins S would have mean-field and Curie–Weiss temperatures (S + 1)/S times as large as these classical ones.", "An element's sites are numbered as they come in the structure.", "The values leave out spin–orbit coupling.", "The remaining notes are on the crystal's structure and ground state.", "In our tests on ten oxides and oxychlorides of divalent Cu, the gap in r²SCAN with a U missed measured ones by 0.4 eV on average, and was from 1.0 too narrow to 0.4 too wide.", "r²SCAN+U can choose the wrong magnetic order, or give one to a crystal that really has none."], "caution": "Some of these results are doubtful; see the notes after them.", "structure": {"cell": {"a": 3.866, "c": 15.958}, "sites": [["Ba", "2g", 0, 0, 0.3156], ["Ca", "2g", 0, 0, 0.0989], ["Cu", "1c", 0.5, 0.5, 0], ["Cu", "2h", 0.5, 0.5, 0.1931], ["Hg", "1d", 0.5, 0.5, 0.5], ["O", "2f", 0, 0.5, 0], ["O", "2h", 0.5, 0.5, 0.3763], ["O", "4i", 0, 0.5, 0.1961]], "relaxed_in": "r²SCAN+U (U = 3 eV on Cu)", "starting_structure": "a calculated one from the Materials Project"}, "values": {"neel_temperature_K": 230, "mean_field_temperature_K": 402, "curie_weiss_temperature_K": -339, "model_keeps_the_order": true, "magnon_bandwidth_meV": 548, "fastest_magnon_speed_km_per_s": 160, "slowest_magnon_speed_km_per_s": 10, "mean_spins_with_what_they_induce_μB": {"Cu1": 0.59, "Cu2": 0.6}, "chief_couplings": [{"pair": "Cu1–Cu2", "distance_Å": 3.08, "neighbours": 2, "spins": "opposed", "J_meV": -1.2}, {"pair": "Cu1–Cu1", "distance_Å": 3.87, "neighbours": 4, "spins": "opposed", "J_meV": -20.3}, {"pair": "Cu1–Cu1", "distance_Å": 5.47, "neighbours": 4, "spins": "parallel", "J_meV": 7.8}, {"pair": "Cu1–Cu1", "distance_Å": 7.73, "neighbours": 4, "spins": "parallel", "J_meV": -8.3}, {"pair": "Cu1–Cu1", "distance_Å": 10.93, "neighbours": 4, "spins": "parallel", "J_meV": 3.9}, {"pair": "Cu2–Cu2", "distance_Å": 3.87, "neighbours": 4, "spins": "opposed", "J_meV": -20.5}, {"pair": "Cu2–Cu2", "distance_Å": 5.47, "neighbours": 4, "spins": "parallel", "J_meV": 8.1}, {"pair": "Cu2–Cu2", "distance_Å": 7.73, "neighbours": 4, "spins": "parallel", "J_meV": -7.7}, {"pair": "Cu2–Cu2", "distance_Å": 9.8, "neighbours": 1, "spins": "opposed", "J_meV": -0.03}]}, "ground_state": {"method": "r²SCAN+U", "program": "dft", "energy_above_hull_meV_per_atom": 5, "magnetic_order": "antiferromagnetic"}, "notes_on_the_results": {"notes": ["In this calculation it is an insulator, with a gap of 0.27 eV. That is judged on a k-mesh, between whose points so narrow a gap may close.", "All of one atom's couplings add up to: Cu1 +104, Cu2 +104 meV. In such a sum each counts as positive where it favours this order. The model fades them out between 7 and 14 Å, and each sum is of the faded ones, though the chief couplings are given whole. In the model, parallel spins lie 96 meV per spin above this order, with the structure held.", "In the model this order is stable against every small turn, so no spiral, canting or other order lies lower.", "In one direction its order has next to no stiffness, since its layers or chains are hardly coupled or since couplings cancel, and a lone layer or chain of such spins never quite orders. So the Monte Carlo's figure is only an estimate: the temperature at which the order spreads across the finite sample that was simulated, or across one of its layers. Whether and where the real crystal orders would depend on its anisotropy and on quantum fluctuations, which are left out.", "The magnons are from linear spin-wave theory without anisotropy. The highest magnons lie above this calculation's gap of about 0.27 eV, though the theory assumes that they lie far below the electrons' own excitations. So their bandwidth may be far too high.", "The response is on a k-mesh of 72 points, with a smearing of 0.05 eV.", "On Cu, r²SCAN's magnons are probably too high, as Sr₂CuO₂Cl₂'s are by nearly half."]}, "run_times": {"this_property": ["r²SCAN single point (32 atoms, 49 k-points, spin-polarised, light settings): 33 s on 16 vCPUs (AMD EPYC).", "r²SCAN single point with exchange couplings (32 atoms, 72 k-points, spin-polarised): 2.1 min on 16 vCPUs (Intel Xeon).", "UppASD, classical Heisenberg Monte Carlo temperature scan with the model's ground state and spin waves (6 spins and 432 couplings per cell, supercells of some thousands of spins): 5.8 min on 2 vCPUs (AMD EPYC).", "Together these used 55 vCPU-minutes."]}}